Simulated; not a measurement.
{"formula": "Sr2GaAlSe5", "space_group": "Cmc2_1", "property": "spin–orbit splittings at the band edges", "method": {"name": "r²SCAN with spin–orbit coupling", "program": "dft", "known_error": "In our tests on 11 semiconductors with no atom heavier than tellurium, r²SCAN's split-off energies were typically 5% under the measured ones (in Carrier and Wei, arXiv:cond-mat/0403409), while its gaps are usually too narrow, and its spin splittings have had only one test against measurement (Sakano et al., arXiv:1205.3005)."}, "notes": ["The bands, and so the gap, were made self-consistent with spin–orbit coupling, with no atom moved.", "Coordinates of k are in the reciprocal axes of the conventional cell.", "The remaining notes are on the crystal's structure and ground state.", "The gap in r²SCAN+rVV10 is typically 20 to 30% too narrow, by our tests."], "values": {"r²SCAN_gap_without_the_coupling_eV": 1.82, "r²SCAN_gap_with_the_coupling_eV": 1.73, "valence_top_at": "Γ", "conduction_bottom_at": "zone-boundary point k = (0, 1, 0)", "valence_spin_splitting_meV": 0, "valence_spin_splitting_coefficient_α_eV_Å": "under 0.05", "conduction_spin_splitting_meV": 0, "conduction_spin_splitting_coefficient_α_eV_Å": 0.2}, "structure": {"cell": {"a": 3.889, "b": 18.713, "c": 12.404}, "sites": [["Sr", "4a", 0, 0.1156, 0], ["Sr", "4a", 0, 0.1231, 0.3794], ["Ga", "4a", 0, 0.4371, 0.2329], ["Al", "4a", 0, 0.2265, 0.6575], ["Se", "4a", 0, 0.0429, 0.6222], ["Se", "4a", 0, 0.2835, 0.0216], ["Se", "4a", 0, 0.3114, 0.2926], ["Se", "4a", 0, 0.3525, 0.687], ["Se", "4a", 0, 0.4956, 0.4007]], "relaxed_in": "r²SCAN+rVV10", "starting_structure": "a calculated one from the Alexandria database"}, "ground_state": {"method": "r²SCAN+rVV10", "program": "dft", "energy_above_hull_meV_per_atom": 67, "magnetic_order": "none"}, "notes_on_the_results": {"notes": ["Without the coupling, neither edge is a threefold level that lies clear of the other bands, so no split-off energy is given.", "Spins at the valence edge: the band's two branches lie within 1 meV of each other. Near Γ they have no splitting that is linear in k, or one with a coefficient under 0.05 eV Å. The fit gives about 0.012, which is too small to be resolved here.", "Spins at the conduction edge: the band's two branches lie within 1 meV of each other. Near the zone-boundary point k = (0, 1, 0) they part by 2αk, with a linear coefficient α of 0.20 eV Å along [1 0 0] and next to nothing across it. The spins keep mostly to one axis, along [0 1 0]. Their component along it makes up 96% of their squared length, with each direction of k weighted by its splitting squared. Rashba's pattern makes up 69% of the spins' squared length, with the same weights."]}, "run_times": {"this_property": ["r²SCAN single point, 2 runs (18 atoms): 13 s (20 k-points) and 39 s (80 k-points) on 4 vCPUs (AMD EPYC).", "r²SCAN single point with band energies (18 atoms, 20 k-points, bands at 48 k-points): 17 s on 16 vCPUs (AMD EPYC).", "r²SCAN single point with band energies (18 atoms, 20 k-points, bands at 8 k-points): 20 s on 4 vCPUs (AMD EPYC).", "r²SCAN+SOC single point with band energies (18 atoms, 20 k-points, with a search for the band edges over many further k-points): 2.1 min on 16 vCPUs (AMD EPYC).", "Together these used 43 vCPU-minutes."]}}